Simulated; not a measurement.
{"formula": "Y", "space_group": "P6_3/mmc", "property": "relaxed structure and ground state", "method": {"name": "vdW-DF-cx", "program": "VASP 6.6.1", "in_general": "The crystal is relaxed with density functional theory in VASP, a plane-wave PAW code, using vdW-DF-cx, a nonlocal van der Waals functional, with spin. DFT starts from a learned potential's guess (PET-MAD or PET-OMat) where that lies near the starting structure, and from the starting structure too where the guess goes far. A few collinear magnetic orders are tried wherever a moment survives, and the relaxation keeps the starting symmetry unless such an order lowers it. All this is at 0 K, for perfectly ordered crystals, without zero-point energy, spin–orbit coupling or a Hubbard U. VASP gives the energies, forces and stresses, and our own optimiser moves the atoms and the cell, with the stress corrected for the finite cutoff."}, "values": {"volume_Å3_per_atom": 31.53, "density_g_per_cm3": 4.68, "formation_energy_eV_per_atom": 0.0, "band_gap_eV": 0.0, "magnetic_order": "none"}, "structure": {"cell": {"a": 3.61, "c": 5.585}, "sites": [["Y", "2c", "1/3", "2/3", 0.25]], "relaxed_in": "vdW-DF-cx", "starting_structure": "a measured one from the Crystallography Open Database", "before_relaxation": {"space_group": "P6_3/mmc", "cell": {"a": 3.651, "c": 5.747}, "sites": [["Y", "2c", "1/3", "2/3", 0.25]]}}, "measured": ["Measured at an unlisted temperature: a = 3.647 Å and c = 5.731 Å (Spedding et al., Acta Crystallographica, 1956; COD 9010984). The relaxed volume is 4.5% smaller.", "The calculation began from the structure of COD 1539818 (Journal of Nuclear Materials 2, 209, 1960)."], "notes_on_the_results": {"notes": ["Relaxed Y: space group P6_3/mmc, 2 atoms in the primitive cell, 31.53 Å³ per atom, 4.68 g/cm³", "Neighbours: Y has 12 Y (6 at 3.48 and 6 at 3.61 Å) [anticuboctahedron].", "Formation energy: 0.000 eV per atom, from hcp Y (space group P6_3/mmc).", "Magnetism: no moments. No lower state came from starting with parallel or opposed spins.", "Band gap (vdW-DF-cx): none, so it is a metal. The density of states at the Fermi level, averaged over about 0.1 eV, is 1.87 per eV per atom."]}, "run_times": {"this_calculation": ["VASP, vdW-DF-cx single point, 7 runs (light settings): from 20 s (2 atoms, 100 k-points, spin-polarised) to 2.6 min (4 atoms, 378 k-points, spin-polarised) on 16 vCPUs, summing to 10 min.", "The learned potential PET-OMat, finite-difference Hessian to precondition DFT's relaxation, 2 runs (2 atoms): 9 to 10 s each on 4 vCPUs (AMD EPYC).", "VASP, vdW-DF-cx relaxation, 2 runs (2 atoms): 89 s (2,250 k-points, 3 steps) and 96 s (847 k-points, 5 steps) on 16 vCPUs (AMD EPYC).", "VASP, vdW-DF-cx single point with band energies (2 atoms, 847 k-points, bands at 174 k-points): 26 s on 16 vCPUs (AMD EPYC).", "Together these used 3.6 vCPU-hours."]}}